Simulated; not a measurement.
{"formula": "AgNiTe4", "space_group": "P2/m", "property": "electric field gradients and quadrupole couplings", "method": {"name": "r²SCAN+rVV10", "program": "our DFT code", "known_error": "In our tests on 74 crystals, 83 quadrupole couplings of various elements lay typically 10% from the measured ones, and within 25% four times in five, though small ones can be far off."}, "notes": ["The gradients are for atoms at rest. Vzz is the tensor's principal value of largest size. A coupling is the size of eQVzz/h, for the isotope's tabulated quadrupole moment Q (Stone, IAEA, INDC(NDS)-0833, 2021). A site's number counts its element's sites in the structure's order.", "Spin–orbit coupling is left out, which can move the gradients at and beside Te. In our tests it moved some heavy elements' by next to nothing, and Bi's in Bi₂Se₃ by over half.", "The gradient at Ni is less sure than the known error says. In our repeats of gradients over 0.3 × 10²¹ V/m² that passed our other checks, our DFT code's and VASP's sizes differed by over a quarter at 17 of 48 sites of Ni and 12 of 44 of Ir, against 4% of all others."], "caution": "Some of these results are doubtful; see the notes after them.", "values": {"sites": {"Ag": {"Vzz_1e21_V_per_m2": 6.95, "asymmetry": 0.02}, "Ni": {"Vzz_1e21_V_per_m2": -1.22, "asymmetry": 0.08, "Vzz_axis": "at 60° to its shortest bond (to Te)", "isotope": "61Ni", "quadrupole_coupling_size_MHz": 4.79, "highest_NQR_line_MHz": 2.4}, "Te1": {"Vzz_1e21_V_per_m2": 25.7, "asymmetry": 0.1}, "Te2": {"Vzz_1e21_V_per_m2": -4.11, "asymmetry": 0.93}}}, "structure": {"cell": {"a": 5.104, "b": 3.983, "c": 7.264, "beta": 91.77}, "sites": [["Ag", "1a", 0, 0, 0], ["Ni", "1f", 0, 0.5, 0.5], ["Te", "2m", 0.2716, 0, 0.3687], ["Te", "2n", 0.2645, 0.5, 0.807]], "relaxed_in": "r²SCAN+rVV10", "starting_structure": "a calculated one from the Alexandria database"}, "ground_state": {"method": "r²SCAN+rVV10", "program": "our DFT code", "energy_above_hull_meV_per_atom": 45, "magnetic_order": "none"}, "notes_on_the_results": {"notes": ["At Ni, a coarser mesh of k-points changes the gradient by 5%.", "By Löwdin's projections, Ni's d orbitals hold 8.84 electrons, and dxy + dx²−y² − (dxz + dyz)/2 − dz² is −0.04, with z along the axis of Vzz. These counts move charge from anions to cations, so they compare only between sites with like neighbours, and to about 0.03 electron. A positive imbalance makes Vzz more positive, but uneven p orbitals, which aren't counted, often outweigh it.", "At Ag, Te1 and Te2, a coarser mesh of k-points may change the gradient by up to a quarter, or by 0.04 × 10²¹ V/m² where it is small.", "Where the asymmetry is near 1, Vzz's sign and axis say little."]}, "run_times": {"this_property": ["Our DFT code, r²SCAN+rVV10 single point with electric field gradients, 2 runs (6 atoms): 18 s (1,232 k-points) and 29 s (2,688 k-points) on 16 vCPUs (AMD EPYC).", "Our DFT code, r²SCAN+rVV10 single point (6 atoms, 630 k-points): 17 s on 16 vCPUs (AMD EPYC).", "Together these used 17 vCPU-minutes."]}}